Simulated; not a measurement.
{"formula": "PdSe2", "space_group": "Pa-3", "property": "the optical frequencies, with the atoms that move in each", "method": {"name": "lattice dynamics at Γ, starting from the crystal as relaxed in optB86b-vdW", "program": "VASP 6.6.1", "run_in": "optB86b-vdW", "as_run": ["VASP calculated the vibrations at Γ from displacements in optB86b-vdW, for the relaxed crystal."], "in_general": "The harmonic frequencies at the zone centre of the primitive cell are calculated in the ground state's own method and magnetic order, for a metal or an insulator. They leave out the longitudinal shift, anharmonicity and the rest of the zone, so they can't show that a crystal is stable. Against 15 or more crystals' measurements, r²SCAN's and HSE06's highest frequency was typically 2 or 3% off, more if soft. Our DFT code gives the force constants, or VASP the forces on displaced atoms, from which our own scripts take them. The scripts impose the crystal's symmetry and the acoustic sum rule, and find the modes."}, "notes": ["VASP calculated the vibrations at Γ from displacements in optB86b-vdW, for the relaxed crystal."], "structure": {"cell": {"a": 6.223}, "sites": [["Pd", "4a", 0, 0, 0], ["Se", "8c", 0.3857, 0.3857, 0.3857]], "relaxed_in": "optB86b-vdW", "starting_structure": "a measured one from the Crystallography Open Database"}, "values": {"lowest_optical_vibration_at_Γ_in_cm⁻¹": 63, "highest_vibration_at_Γ_without_the_longitudinal_shift_in_cm⁻¹": 199}, "notes_on_the_results": {"notes": ["Optical vibrations at Γ in cm⁻¹, each with the element that has the largest share of its kinetic energy: 63 (×3, 68% Se), 75 (×2, 56% Pd), 76 (×3, 69% Pd), 78 (70% Se), 127 (×3, 100% Se), 137 (×2, 100% Se), 142 (70% Pd), 142 (×3, 81% Pd), 153 (×3, 51% Se), 168 (×3, 100% Se), 170 (100% Se), 171 (×2, 56% Se), 178 (×3, 71% Se), 199 (×3, 100% Se).", "Each element's frequency in cm⁻¹, if one of its atoms moved in every primitive cell, all in step, with the other atoms held, as a root mean square over sites and directions: Pd 121 and Se 144. The root mean square of all the frequencies at Γ, with the three acoustic ones as zero, is 136 cm⁻¹."]}, "run_times": {"this_calculation": ["VASP, optB86b-vdW forces in one displaced cell for Γ phonons, 9 runs (12 atoms, 360 k-points): 5.9 to 16 min each on 16 vCPUs, summing to 81 min."]}}